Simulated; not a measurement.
{"formula": "Na2Zn(SO4)2·4H2O", "space_group": "P2_1/c", "property": "effective masses", "method": {"name": "r²SCAN without spin–orbit coupling or phonons, as the bare bands' conductivity masses, averaged over each edge's carriers at 300 K", "program": "The DFT code and BoltzTraP2 26.3.1", "known_error": "We have no test on bands as narrow as its holes', whose masses depend strongly on the functional, and whose real carriers often hop as small polarons, while in our tests the electrons' masses of 12 semiconductors were 8% off HSE06's."}, "notes": ["A carrier's mass is the harmonic mean over directions.", "The distance to the next band is the least at one k-point, among the states within 0.1 eV of the edge.", "Values are capped at 50 mₑ. A heavier mass is only rough, and the interpolation's noise can make it far too light.", "Coordinates of k are in the reciprocal axes of the conventional cell.", "The remaining notes are on the crystal's structure and ground state.", "The gap in r²SCAN is typically 20 to 30% too narrow, by our tests."], "values": {"electron_mass_mₑ": 0.53, "electron_masses_by_direction_mₑ": {"at 13° from c": 0.51, "along b": 0.53, "at 13° from the normal to the bc plane": 0.54}, "electron_density_of_states_mass_mₑ": 0.52, "effective_density_of_conduction_states_at_300_K_per_cm3": 9.5e+18, "conduction_bottom_at": "Γ", "distance_to_the_next_conduction_band_eV": 1.22, "hole_mass_mₑ": 16, "hole_masses_by_direction_mₑ": {"along b": 10, "along a": 12, "normal to the ab plane": "over 50"}, "hole_density_of_states_mass_mₑ": 15, "effective_density_of_valence_states_at_300_K_per_cm3": 1.5e+21, "valence_top_at": "zone-boundary point k = (0.5, 0.5, −0.5)", "distance_to_the_next_valence_band_eV": 0.0}, "structure": {"cell": {"a": 5.468, "b": 8.221, "c": 11.028, "beta": 99.56}, "sites": [["Na", "4e", 0.1214, 0.0728, 0.3639], ["Zn", "2a", 0, 0, 0], ["H", "4e", 0.2205, 0.6375, 0.3421], ["H", "4e", 0.2372, 0.7231, 0.0125], ["H", "4e", 0.233, 0.0531, 0.8189], ["H", "4e", 0.3253, 0.6969, 0.6378], ["S", "4e", 0.3791, 0.213, 0.6369], ["O", "4e", 0.1226, 0.5364, 0.3349], ["O", "4e", 0.1755, 0.7155, 0.5773], ["O", "4e", 0.2145, 0.0839, 0.5795], ["O", "4e", 0.3224, 0.1297, 0.0729], ["O", "4e", 0.3569, 0.2291, 0.7695], ["O", "4e", 0.3563, 0.673, 0.8692]], "relaxed_in": "r²SCAN", "starting_structure": "a measured one from the Crystallography Open Database"}, "ground_state": {"method": "r²SCAN", "program": "dft", "energy_above_hull_meV_per_atom": 0, "magnetic_order": "none"}, "notes_on_the_results": {"notes": ["Holes, whose edge lies at the zone-boundary point k = (0.5, 0.5, −0.5): 10.3 mₑ along b, 11.8 along a and 130 normal to the ab plane, with a harmonic mean of 15.9. Their density-of-states mass, with all bands and valleys, is 15.3 mₑ. Two bands meet at the edge, to within 5 meV."]}, "run_times": {"this_property": ["r²SCAN single point with band energies, 5 runs (50 atoms, 24 k-points): from 18 s (bands at 38 k-points) to 63 s (bands at 320 k-points) on 16 vCPUs (AMD EPYC), summing to 3.3 min.", "BoltzTraP2, band interpolation and Boltzmann transport (50 atoms, 13 bands, 291 irreducible k-points): 8 s on 4 vCPUs (AMD EPYC).", "Together these used 54 vCPU-minutes."]}}